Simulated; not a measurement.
{"material": "amorphous Si₇₁H₂₄B₅ at 1.995 g/cm³", "family": "covalent amorphous films", "design": {"base": "Si", "second": "B", "second_percent": 5, "third": "H", "third_percent": 24, "fourth": null, "fourth_percent": 0, "packing": 90}, "nominal_atomic_percent": {"B": 5.0, "H": 24.0, "Si": 71.0}, "method": "One cell of this glass, which learned potentials quenched from the melt and DFT then relaxed. One cell's values scatter about the glass's. Springs hindered gas molecules from forming while it was hot, and where there is Si they also hinder any O from bonding to C or H. The density is an input. So fast a quench leaves far more dangling bonds than a real film has, and the composition may really crystallise or unmix. VASP then calculated the cells in r²SCAN+rVV10 at one k-point, without spin. A cell counts as relaxed if no force is over 0.15 eV/Å. A learned potential proposes how the ions follow a strain or a field, and directions in which it slides are pinned. That can leave one cell's modulus a fifth too high. The moduli are Voigt's averages, an upper bound. Neighbours are counted within 0.4 Å of the sum of their covalent radii but not across four-membered rings, and their means are over the atoms other than hydrogen. The mean bond length averages each kind of bond's median, and leaves out bonds to hydrogen. The formation energy is from the elements' crystals and molecules, whose runs had their own cutoff and k-meshes, with no correction. The electrons' responses are plain r²SCAN's. The spectrum is of independent electrons on a finer mesh, with the empty bands raised by HSE06's shift. The index is at 633 nm, from ε∞ in a finite field, with that spectrum's dispersion. A defect's absorption can pull a cell's index below √ε∞.", "check_against_measurements": {"summary": "Against measurements on deposited films, at their measured densities, this method's mean error, and its root-mean-square error in a change, were: Young's modulus 15% high and 31% (9 cases, and 4 with no value); index 31% high and 76% (10 cases, and 7 with no value); dielectric constant κ 4% low and 23% (13 cases, and 1 with no value). Over amorphous materials of all sorts, they were 1% high and 2% for 50 bond lengths, and 1% high and 13% for 53 coordination numbers. The index did no better than predicting no change. No formation energy or thermal conductivity was compared.", "properties": {"Young's modulus": {"bar": "missed, with an error in a change of 31%, against a bar of 22% and 143% for predicting no change", "least_change_taken_as_resolved": "37%"}, "dielectric constant κ": {"bar": "missed, with an error in a change of 23%, against a bar of 15% and 40% for predicting no change", "least_change_taken_as_resolved": "27%"}, "mean bond length": {"bar": "missed, with an error in a change of 2.7% among films, against a bar of 2% and 22% for predicting no change", "least_change_taken_as_resolved": "4%"}, "mean coordination number": {"bar": "missed, with an error in a change of 13% (15% among films), against a bar of 10% and 69% for predicting no change", "least_change_taken_as_resolved": "17%"}}, "failed": {"refractive index": "an error in a change of 76%, against a bar of 3.5% and 18% for predicting no change"}}, "caution": "Some of these results are doubtful; see the notes after them.", "atoms_in_the_cell": {"B": 6, "H": 28, "Si": 84}, "density_g_per_cm3": 1.995, "youngs_modulus_gpa": 85.439, "mean_coordination": 4.011, "mean_bond_length_angstrom": 2.334, "formation_energy_ev_per_atom": 0.225, "pressure_gpa": -0.694, "static_dielectric_constant": 14.787, "refractive_index": 3.631, "bulk_modulus_gpa": 50.171, "shear_modulus_gpa": 35.126, "electronic_dielectric_constant": 12.101, "hse06_gap_between_levels_at_gamma_ev": 0.863, "failures": [], "structure_from_the_learned_potential": {"cubic_cell_side_angstrom": 12.685, "positions_angstrom": {"B": [[10.293, 3.186, 2.232], [0.901, 8.151, 2.125], [9.03, 11.622, 0.718], [1.039, 8.66, 6.005], [1.578, 4.974, 2.603], [6.643, 9.736, 11.09]], "H": [[1.671, 4.642, 1.444], [0.057, 7.961, 5.998], [11.506, 2.918, 2.722], [0.147, 7.44, 2.743], [7.107, 2.983, 4.282], [8.014, 3.846, 1.08], [9.41, 2.684, 2.869], [9.096, 10.546, 0.023], [9.044, 8.69, 1.257], [12.642, 5.432, 5.913], [8.833, 4.41, 6.971], [5.659, 8.166, 2.867], [9.666, 8.311, 3.694], [9.105, 0.404, 3.951], [8.671, 8.835, 6.756], [6.688, 9.589, 4.248], [9.541, 7.238, 7.284], [8.001, 11.454, 1.303], [0.255, 8.376, 1.116], [9.611, 6.464, 1.972], [3.761, 8.536, 4.933], [10.375, 4.373, 2.363], [6.479, 10.181, 1.893], [2.696, 8.824, 10.381], [3.736, 6.95, 2.43], [12.285, 5.583, 1.008], [0.446, 4.979, 3.023], [5.737, 3.904, 2.768]], "Si": [[12.611, 1.94, 12.294], [6.482, 0.796, 12.209], [6.27, 12.613, 3.586], [2.472, 6.041, 8.535], [10.765, 7.096, 8.112], [7.758, 4.268, 12.356], [6.647, 1.775, 5.02], [2.067, 12.642, 10.205], [7.562, 11.44, 6.362], [9.805, 3.896, 11.17], [12.596, 10.65, 11.845], [10.182, 3.832, 7.268], [1.388, 1.608, 3.501], [7.673, 6.667, 9.989], [4.49, 2.044, 6.029], [11.738, 1.925, 3.978], [11.12, 0.305, 9.033], [1.429, 2.828, 7.639], [4.404, 11.527, 4.542], [11.786, 9.151, 8.736], [8.593, 10.415, 11.136], [4.748, 11.885, 8.582], [5.778, 8.271, 12.386], [10.568, 1.961, 5.992], [11.046, 10.917, 5.304], [12.573, 0.083, 10.846], [1.925, 7.476, 0.308], [10.866, 9.412, 10.909], [2.92, 0.561, 5.034], [4.338, 4.137, 0.101], [0.122, 6.054, 12.391], [3.105, 8.241, 8.861], [2.378, 11.402, 8.295], [7.646, 10.731, 4.158], [12.459, 1.149, 7.168], [2.32, 6.771, 2.916], [1.322, 9.293, 7.88], [10.892, 7.274, 11.786], [0.584, 4.067, 11.189], [6.065, 5.352, 8.828], [1.203, 0.746, 1.336], [5.35, 0.917, 1.623], [10.052, 2.577, 9.239], [5.584, 11.479, 10.88], [5.743, 6.463, 6.744], [8.899, 0.685, 12.397], [6.015, 2.997, 11.528], [3.479, 5.942, 6.423], [3.366, 12.427, 1.173], [5.347, 10.733, 6.648], [2.541, 7.68, 5.118], [10.429, 2.484, 0.311], [5.374, 9.18, 1.82], [8.035, 1.578, 8.747], [2.936, 3.745, 5.87], [10.531, 12.664, 3.783], [5.256, 8.563, 7.744], [2.003, 9.516, 11.735], [4.071, 6.545, 12.234], [4.714, 1.53, 8.275], [4.587, 3.121, 2.224], [0.615, 10.377, 5.062], [6.253, 3.006, 9.216], [10.52, 11.216, 1.985], [7.417, 6.59, 12.33], [3.561, 10.536, 2.592], [4.035, 5.517, 10.123], [10.67, 10.911, 7.676], [1.343, 12.238, 6.364], [3.396, 11.447, 11.75], [9.306, 7.307, 0.789], [1.308, 9.983, 2.825], [2.602, 3.581, 3.527], [8.954, 12.626, 10.19], [2.876, 3.68, 11.058], [8.3, 0.992, 6.499], [0.63, 4.648, 8.856], [8.539, 9.923, 7.769], [11.892, 5.361, 7.199], [7.038, 8.855, 9.317], [9.929, 6.052, 10.074], [9.765, 9.803, 3.705], [0.078, 11.347, 1.391], [2.782, 2.01, 9.41]]}}, "structure_relaxed_by_dft": {"cubic_cell_side_angstrom": 12.685, "positions_angstrom": {"B": [[10.377, 3.168, 2.31], [0.865, 8.166, 2.115], [9.045, 11.606, 0.66], [1.052, 8.57, 6.015], [1.512, 4.933, 2.578], [6.674, 9.725, 11.102]], "H": [[1.58, 4.546, 1.421], [0.049, 7.886, 5.983], [11.63, 2.909, 2.668], [0.151, 7.417, 2.748], [7.079, 3.038, 4.262], [7.99, 3.797, 1.108], [9.544, 2.573, 2.948], [9.394, 10.591, 12.658], [9.054, 8.704, 1.275], [12.563, 5.425, 5.818], [8.797, 4.312, 7.072], [5.648, 8.171, 2.879], [9.656, 8.319, 3.756], [9.112, 0.406, 3.948], [8.715, 8.913, 6.705], [6.677, 9.636, 4.272], [9.451, 7.299, 7.366], [7.995, 11.333, 1.179], [0.182, 8.361, 1.114], [9.573, 6.441, 1.967], [3.745, 8.547, 4.867], [10.399, 4.355, 2.494], [6.449, 10.215, 1.89], [2.788, 8.82, 10.458], [3.701, 6.901, 2.374], [12.249, 5.57, 1.0], [0.383, 4.937, 3.025], [5.665, 3.992, 2.652]], "Si": [[12.647, 1.961, 12.308], [6.489, 0.807, 12.217], [6.286, 12.638, 3.578], [2.242, 6.268, 8.373], [10.716, 7.083, 8.108], [7.724, 4.257, 12.391], [6.649, 1.814, 4.994], [2.057, 12.614, 10.222], [7.6, 11.485, 6.365], [9.77, 3.88, 11.227], [12.577, 10.65, 11.863], [10.184, 3.792, 7.301], [1.388, 1.576, 3.547], [7.675, 6.654, 9.996], [4.502, 2.038, 6.033], [11.727, 1.924, 3.971], [11.181, 0.313, 9.044], [1.432, 2.858, 7.603], [4.42, 11.534, 4.536], [11.798, 9.104, 8.757], [8.618, 10.449, 11.161], [4.765, 11.853, 8.617], [5.768, 8.276, 12.399], [10.578, 1.921, 6.014], [11.068, 10.935, 5.304], [12.572, 0.084, 10.893], [1.892, 7.469, 0.306], [10.854, 9.401, 10.903], [2.911, 0.525, 5.088], [4.257, 4.155, 0.002], [0.088, 6.068, 12.386], [3.464, 8.229, 9.064], [2.421, 11.23, 8.387], [7.647, 10.769, 4.159], [12.497, 1.116, 7.17], [2.282, 6.728, 2.86], [1.367, 8.97, 7.946], [10.859, 7.269, 11.795], [0.538, 4.118, 11.132], [6.032, 5.394, 8.809], [1.219, 0.75, 1.352], [5.345, 0.94, 1.629], [10.121, 2.549, 9.295], [5.607, 11.466, 10.891], [5.739, 6.441, 6.704], [8.94, 0.726, 12.423], [5.992, 3.004, 11.535], [3.442, 5.97, 6.38], [3.369, 12.426, 1.211], [5.392, 10.789, 6.648], [2.543, 7.661, 5.028], [10.483, 2.532, 0.365], [5.364, 9.188, 1.832], [8.039, 1.674, 8.743], [2.95, 3.741, 5.866], [10.536, 12.656, 3.772], [5.452, 8.587, 7.632], [1.988, 9.567, 11.81], [4.037, 6.584, 12.239], [4.714, 1.501, 8.274], [4.528, 3.153, 2.158], [0.621, 10.323, 5.11], [6.213, 3.037, 9.222], [10.507, 11.192, 1.98], [7.392, 6.591, 12.333], [3.547, 10.521, 2.608], [3.966, 5.823, 10.002], [10.714, 10.905, 7.693], [1.393, 12.131, 6.452], [3.413, 11.472, 11.783], [9.276, 7.308, 0.799], [1.292, 9.984, 2.859], [2.576, 3.566, 3.51], [8.878, 0.014, 10.207], [2.822, 3.826, 10.871], [8.297, 1.038, 6.499], [0.535, 4.672, 8.794], [8.575, 9.957, 7.766], [11.825, 5.383, 7.114], [7.111, 8.86, 9.314], [9.916, 6.01, 10.08], [9.759, 9.807, 3.721], [0.08, 11.36, 1.423], [2.757, 2.001, 9.356]]}}, "notes_on_the_results": {"known_limit": "A later test found that the cells of amorphous Si₇₁H₂₄B₅ at 1.995 g/cm³ (a packing of 90) have partly unmixed. On average, Si is 93% of the atoms in a cell's richer half and 53% in the other, where a random mix would give about 78% and 64%. The means over the cells may therefore depend on their size, and needn't be a uniform film's. "}, "run_times": ["melt and quenches on learned NEPs in LAMMPS, and an anneal on PET-MAD-S 1.6, 6 runs (117 to 123 atoms): 2,581 to 3,080 s each on 4 vCPUs (Intel Xeon).", "r²SCAN+rVV10 relaxation in VASP, 6 runs (117 to 123 atoms): 273 to 544 s each on 16 vCPUs (AMD EPYC, Intel Xeon).", "r²SCAN response to a field in VASP, 4 runs (117 to 123 atoms): 831 to 1,766 s each on 16 vCPUs (AMD EPYC, Intel Xeon).", "r²SCAN+rVV10 force constants in VASP, 4 runs (117 to 123 atoms): 357 to 834 s each on 16 vCPUs (AMD EPYC, Intel Xeon).", "r²SCAN+rVV10 elastic constants in VASP, 6 runs (117 to 123 atoms): 661 to 1,071 s each on 16 vCPUs (AMD EPYC, Intel Xeon).", "HSE06 levels in VASP, 4 runs (117 to 123 atoms): 74 to 199 s each on 16 vCPUs (AMD EPYC).", "r²SCAN optical spectrum in VASP, 4 runs (117 to 123 atoms): 269 to 443 s each on 16 vCPUs (AMD EPYC, Intel Xeon)."]}